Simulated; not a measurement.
{"formula": "Sr3ZnPdO6", "space_group": "R-3c", "property": "refractive index and optical absorption", "method": {"name": "r²SCAN by independent particles, moved to HSE06's gap, without excitons, local fields, phonons or spin–orbit coupling", "program": "dft", "known_error": "In our tests on 54 crystals with direct gaps over 1.2 eV, it missed the refractive index measured below the gap by 3% on average, while Abbe numbers were about a quarter too high, and absorption near the edge was often only half the measured."}, "notes": ["If this gap lies between the filled and the empty d levels of Pd, excitations within that shell can absorb light far below it.", "The onsets share the error of HSE06's gap. We have no test on such crystals, and in our tests on nine compounds of Pd, Pt or Ir without moments, none an oxide, fluoride or chloride, HSE06 missed the measured gap by 0.3 eV on average, either way.", "Coordinates of k are in the reciprocal axes of the conventional cell.", "The remaining notes are on the crystal's structure and ground state.", "The gap of an oxide of Zn, Cd, In or tetravalent Sn in r²SCAN is often half the real one."], "values": {"refractive_index_at_long_wavelengths": 2.11, "electronic_permittivity": 4.44, "refractive_index_at_589_nm": 2.18, "refractive_index_at_589_nm_by_polarisation": {"across c": 2.14, "along c": 2.26}, "birefringence_at_long_wavelengths": 0.1, "birefringence_at_589_nm": 0.114, "abbe_number": 21, "onset_of_direct_absorption_at_1_per_μm_eV": 3.96, "onset_above_band_gap_eV": 0.13, "onset_of_direct_absorption_at_10_per_μm_eV": 4.42, "direct_absorption_at_589_nm_per_μm": 0, "efficiency_of_an_ideal_solar_cell_0.5_μm_thick_by_direct_absorption_percent": 0.0}, "structure": {"cell": {"a": 9.607, "c": 11.12}, "sites": [["Sr", "18e", 0.3658, 0, 0.25], ["Zn", "6a", 0, 0, 0.25], ["Pd", "6b", 0, 0, 0], ["O", "36f", 0.0211, 0.1731, 0.3871]], "relaxed_in": "r²SCAN", "starting_structure": "a guess, made by putting other elements into another crystal's structure, and relaxing or resizing it with learned potentials"}, "ground_state": {"method": "r²SCAN", "program": "dft", "energy_above_hull_meV_per_atom": 0, "magnetic_order": "none"}, "notes_on_the_results": {"notes": ["Every transition is moved up by 1.37 eV, which makes the least direct gap 3.89 eV, as in HSE06. The band gap in HSE06 is 3.83 eV, and without phonons nothing is absorbed between the two.", "The transition across r²SCAN's least direct gap, at the zone-boundary point k = (0.5, 0.5, 0), is forbidden or nearly so: its Kane energy 2|p|²/m is under 0.01 eV. The first transition at that point whose mean Kane energy is 1 eV or more lies 0.95 eV higher.", "The polarisations' onsets lie close together: their spread, from where one reaches 1 per μm to where all do, is 0.02 eV.", "Up to 11 eV, the mean ε₂, smoothed, has peaks of 6.0 at 5.0 eV, 8.1 at 6.6 eV, 3.1 at 7.4 eV and 3.5 at 9.6 eV."]}, "run_times": {"this_property": ["HSE06 single point with band energies (22 atoms, 32 k-points, bands at 1 k-point): 34 s on 16 vCPUs (AMD EPYC).", "r²SCAN single point with independent-particle optics, 2 runs (22 atoms, 54 k-points): 17 s (1 k-point for the optics, 75 empty bands) and 20 min (105 empty bands) on 4 vCPUs (AMD EPYC).", "Together these used 90 vCPU-minutes."]}}